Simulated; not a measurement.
{"series": "A molecule breaks one of a surface atom's bonds (the etchant: HCl; the proton's relay: NH₃; the surface: α-quartz SiO₂(0001) with 9.7 geminal silanols per nm²; the site: 1; the atom's end groups at first: F₂; the kind of bond: one to the solid; the earlier steps' gas: HF)", "what_changes": "the number of earlier steps on that atom", "about": "These values are gathered from the members' own records, and the series may have further members that aren't given here. A pair of members is compared in the methods that have both. The methods disagree on it if two put it in opposite orders, each by more than any stated margin, and it's otherwise too close to tell if one is within that margin. Signs are counted likewise. A percentage is null where the mean size is within the margin. Agreement between methods doesn't show that they're right.", "quantities": [{"quantity": "the adsorption energy, in eV", "methods_and_checks": ["Plane-wave PAW DFT on slabs in VASP 6.6.1, with no zero-point terms. A learned potential proposed the structures, r²SCAN+rVV10 converged them, and any other method is a single point on those. Where 17 saddles from the same search were set against experiments, mostly for small molecules on silicon and metals, r²SCAN+rVV10's energy from the gas was off by 0.38 eV on average (70% of their mean size), and too low in 16. Against seven measured activation energies of eliminations from silanes, halodisilanes and germanes in the gas, r²SCAN+rVV10 with zero-point terms was off by 0.18 eV on average (8%), and missed our mark on the changes between like reactions (0.28 eV off, or about 100% of their mean size). On those molecules ωB97M-V (7%) and CCSD(T) (5%) met our marks. The highest step of one atom's removal didn't predict the measured activation energies of eight whole etches of Si and SiO₂, and missed our mark. Three of those, all by halogens or their atoms, had a stage for which no path to a stable product was found, and the other five were off by 0.8 eV on average (about 80%). These checks, and any counts of repeated searches, are from calculations in our DFT code, another code. The quickest 26 of 28 steps that were searched afresh in both codes had the same sort of outcome, though in one a search found only a part of the path. Their r²SCAN+rVV10 barriers and other energies differed by a mean 0.018 eV (under 2%), and by at most 0.05 eV but for two reaction energies (0.13 and 0.28 eV), whose searches probably found different products. The other 2 weren't compared. RPBE has no dispersion term, so can put a state that dispersion binds, as it does a large adsorbed molecule, far too high. The methods' agreement is therefore also counted without it. A value “on a cluster” is a hybrid's on the slab, corrected to the named method on a cluster that is cut from it, and so isn't independent of that hybrid's."], "members": [{"member": "0, (*O)₂SiF₂, bond to *O (a back bond)", "note": "Its own record lists a doubt. Its path starts with one bond already parted, for which no saddle was located. In its adsorbed complex a proton is shared or has passed to a base.", "r²SCAN+rVV10": -1.66, "CCSD(T) on a cluster": -1.35, "HSE06-D3(BJ)": -1.54, "rev-vdW-DF2": -1.51, "RPBE": -0.69, "ωB97M-V on a cluster": -1.45}, {"member": "1, (*O)SiF₃, bond to *O (a back bond)", "note": "Its own record lists a doubt. Its path starts with one bond already parted, for which no saddle was located. In its adsorbed complex a proton is shared or has passed to a base.", "r²SCAN+rVV10": -1.49, "CCSD(T) on a cluster": -1.19, "HSE06-D3(BJ)": -1.44, "rev-vdW-DF2": -1.39, "RPBE": -0.62, "ωB97M-V on a cluster": -1.31}], "agreement": {"margin": 0.03, "all methods but CCSD(T) on a cluster and RPBE and ωB97M-V on a cluster": {"on_each_member's_sign": {"agree": 2, "disagree": 0}, "on_each_pair's_order": {"agree": 1, "disagree": 0}}, "all methods": {"on_each_member's_sign": {"agree": 2, "disagree": 0}, "on_each_pair's_order": {"agree": 1, "disagree": 0}}, "HSE06-D3(BJ) against r²SCAN+rVV10": {"on_each_member's_sign": {"agree": 2, "disagree": 0}, "on_each_pair's_order": {"agree": 1, "disagree": 0}, "mean_difference": 0.085, "mean_absolute_difference_as_percent_of_the_mean_size": 5.4, "mean_absolute_difference_in_changes_between_members_as_percent_of_their_mean_size": 41.2}, "rev-vdW-DF2 against r²SCAN+rVV10": {"on_each_member's_sign": {"agree": 2, "disagree": 0}, "on_each_pair's_order": {"agree": 1, "disagree": 0}, "mean_difference": 0.125, "mean_absolute_difference_as_percent_of_the_mean_size": 7.9, "mean_absolute_difference_in_changes_between_members_as_percent_of_their_mean_size": 29.4}, "CCSD(T) on a cluster against r²SCAN+rVV10": {"on_each_member's_sign": {"agree": 2, "disagree": 0}, "on_each_pair's_order": {"agree": 1, "disagree": 0}, "mean_difference": 0.305, "mean_absolute_difference_as_percent_of_the_mean_size": 19.4, "mean_absolute_difference_in_changes_between_members_as_percent_of_their_mean_size": 5.9}, "RPBE against r²SCAN+rVV10": {"on_each_member's_sign": {"agree": 2, "disagree": 0}, "on_each_pair's_order": {"agree": 1, "disagree": 0}, "mean_difference": 0.92, "mean_absolute_difference_as_percent_of_the_mean_size": 58.4, "mean_absolute_difference_in_changes_between_members_as_percent_of_their_mean_size": 58.8}, "ωB97M-V on a cluster against r²SCAN+rVV10": {"on_each_member's_sign": {"agree": 2, "disagree": 0}, "on_each_pair's_order": {"agree": 1, "disagree": 0}, "mean_difference": 0.195, "mean_absolute_difference_as_percent_of_the_mean_size": 12.4, "mean_absolute_difference_in_changes_between_members_as_percent_of_their_mean_size": 17.6}}}, {"quantity": "the reaction energy, in eV", "methods_and_checks": ["Plane-wave PAW DFT on slabs in VASP 6.6.1, with no zero-point terms. A learned potential proposed the structures, r²SCAN+rVV10 converged them, and any other method is a single point on those. Where 17 saddles from the same search were set against experiments, mostly for small molecules on silicon and metals, r²SCAN+rVV10's energy from the gas was off by 0.38 eV on average (70% of their mean size), and too low in 16. Against seven measured activation energies of eliminations from silanes, halodisilanes and germanes in the gas, r²SCAN+rVV10 with zero-point terms was off by 0.18 eV on average (8%), and missed our mark on the changes between like reactions (0.28 eV off, or about 100% of their mean size). On those molecules ωB97M-V (7%) and CCSD(T) (5%) met our marks. The highest step of one atom's removal didn't predict the measured activation energies of eight whole etches of Si and SiO₂, and missed our mark. Three of those, all by halogens or their atoms, had a stage for which no path to a stable product was found, and the other five were off by 0.8 eV on average (about 80%). These checks, and any counts of repeated searches, are from calculations in our DFT code, another code. The quickest 26 of 28 steps that were searched afresh in both codes had the same sort of outcome, though in one a search found only a part of the path. Their r²SCAN+rVV10 barriers and other energies differed by a mean 0.018 eV (under 2%), and by at most 0.05 eV but for two reaction energies (0.13 and 0.28 eV), whose searches probably found different products. The other 2 weren't compared. RPBE has no dispersion term, so can put a state that dispersion binds, as it does a large adsorbed molecule, far too high. The methods' agreement is therefore also counted without it. A value “on a cluster” is a hybrid's on the slab, corrected to the named method on a cluster that is cut from it, and so isn't independent of that hybrid's."], "members": [{"member": "0, (*O)₂SiF₂, bond to *O (a back bond)", "note": "Its own record lists a doubt. In its adsorbed complex a proton is shared or has passed to a base. It's to the lowest product found, which is at another bond or site than the path. The path's own is +0.58 eV in r²SCAN+rVV10.", "r²SCAN+rVV10": 0.14, "HSE06-D3(BJ)": 0.22, "rev-vdW-DF2": 0.22, "RPBE": 0.72}, {"member": "1, (*O)SiF₃, bond to *O (a back bond)", "note": "Its own record lists a doubt. In its adsorbed complex a proton is shared or has passed to a base.", "r²SCAN+rVV10": 0.35, "CCSD(T) on a cluster": 0.36, "HSE06-D3(BJ)": 0.25, "rev-vdW-DF2": 0.16, "RPBE": -0.6, "ωB97M-V on a cluster": 0.35}], "agreement": {"margin": 0.03, "all methods but RPBE and CCSD(T) on a cluster and ωB97M-V on a cluster": {"on_each_member's_sign": {"agree": 2, "disagree": 0}, "on_each_pair's_order": {"agree": 0, "disagree": 1}}, "all methods": {"on_each_member's_sign": {"agree": 1, "disagree": 1}, "on_each_pair's_order": {"agree": 0, "disagree": 1}}, "HSE06-D3(BJ) against r²SCAN+rVV10": {"on_each_member's_sign": {"agree": 2, "disagree": 0}, "on_each_pair's_order": {"agree": 0, "disagree": 0, "too_close_to_tell": 1}, "mean_difference": -0.01, "mean_absolute_difference_as_percent_of_the_mean_size": 36.7, "mean_absolute_difference_in_changes_between_members_as_percent_of_their_mean_size": 85.7}, "rev-vdW-DF2 against r²SCAN+rVV10": {"on_each_member's_sign": {"agree": 2, "disagree": 0}, "on_each_pair's_order": {"agree": 0, "disagree": 1}, "mean_difference": -0.055, "mean_absolute_difference_as_percent_of_the_mean_size": 55.1, "mean_absolute_difference_in_changes_between_members_as_percent_of_their_mean_size": 128.6}, "RPBE against r²SCAN+rVV10": {"on_each_member's_sign": {"agree": 1, "disagree": 1}, "on_each_pair's_order": {"agree": 0, "disagree": 1}, "mean_difference": -0.185, "mean_absolute_difference_as_percent_of_the_mean_size": 312.2, "mean_absolute_difference_in_changes_between_members_as_percent_of_their_mean_size": 728.6}}}]}